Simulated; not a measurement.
{"material": "amorphous SiO₂/largely crystalline HfO₂ with an oxide layer of 50% Dy and 50% Ga", "family": "dipole layers between amorphous silica and largely crystalline hafnia", "design": {"dopant": "Ga", "codopant": "Dy", "share": 50}, "added_cations_1e14_per_cm2": {"Dy": 3.63, "Ga": 3.63}, "method": "Learned potentials made this structure. NEP89 quenched the two films, and PET-MAD relaxed them, and then, with every mass set to 25 u, melted the middle of the stack at 5000 K, held it at 3200 K for 4.5 ps, cooled it to 1400 K in 9 ps and then to 100 K, and relaxed it. r²SCAN in our DFT code at 500 eV (PAW, Γ point, dipole correction) then relaxed it for up to 12 steps, towards 0.12 eV/Å. Atoms tagged 0 stayed where the potentials put them, and those tagged 2 moved as one body. The undoped stacks' and crystalline oxides' values were calculated beforehand in our DFT code, with the same PAW files. A threshold shift is the vacuum step of a blank, which is the same stack with a layer of HfO₂, less this stack's. The learned potential is poor for open 4f shells, so it melted Y in place of Dy, and only the DFT relaxation tells the two apart. There Dy is trivalent, with its 4f electrons held in the core, so their levels are left out of the gap.", "check_against_measurements": "This method missed its check: for six elements, differences between mean shifts were 0.32 V off, where 0.25 was allowed and predicting no change gives 0.44. That supports a large change's direction, and not its size. The other quantities are unchecked. Measured with Dy alone, in other stacks: about −0.25 V from a 1 nm cap, of which an unknown share reached the interface (Van Elshocht et al., Journal of Vacuum Science and Technology B 27, 209, 2009). No measured shift was compared for Ga.", "limits": "There is no silicon channel, gate metal or fixed charge, and the layer was put at the interface by hand. The potentials have no explicit long-range electrostatics. PET-MAD's energies favour large dipoles more than r²SCAN's do, so it probably exaggerates differences between layers. The slab's free faces can set its gap. The melt's height is fixed by an assumed volume for each oxide, which the added thickness mostly repeats.", "note": "This is one small glass. Its step scatters from glass to glass by 0.6 to 1.2 V, depending on the layer, so only the mean of many is a prediction. A state's shares are as our DFT code divides it among the atoms, and another division would give other shares.", "caution": "Some of these results are doubtful; see the notes after them.", "zero_of_the_shifts": "The blank only adds HfO₂ to HfO₂, which should shift nothing, yet its vacuum step lies 0.26 ± 0.05 V from that of the stack with no layer, for an unknown cause. So the zero of these shifts is unsure by about that much, and those from the blank were mostly more negative than the measured ones. This layer's mean shift is negative from the blank and positive from the stack with no layer, so the calculation doesn't show which way it moves a threshold.", "threshold_shift_of_all_cells_V": {"mean": -0.204, "standard_error": 0.069, "cells": 127, "mean_from_the_stack_with_no_layer": 0.061}, "r2SCAN": {"vacuum_step_hafnia_less_silica_eV": -1.004, "slab_gap_eV": 4.271, "highest_filled_state_shares": {"O": 0.95, "Si": 0.01, "Hf": 0.03, "Dy": 0.01, "Ga": 0.01}, "lowest_empty_state_shares": {"O": 0.59, "Si": 0.03, "Hf": 0.09, "Dy": 0.1, "Ga": 0.19}, "threshold_shift_V": -0.413, "largest_force_left_eV_per_angstrom": 0.086, "dopants": {"Dy": {"effective_coordination_number": 5.58, "oxygen_bond_angstrom": 2.28, "share_of_its_oxygens_on_Si": 0.47, "share_of_its_oxygens_on_Hf": 0.37}, "Ga": {"effective_coordination_number": 4.02, "oxygen_bond_angstrom": 1.873, "share_of_its_oxygens_on_Si": 0.29, "share_of_its_oxygens_on_Hf": 0.5}}, "Si_O_Si_bridges": 44, "oxygens_on_one_Si": 8, "O_O_bonds": 0}, "structure_from_the_learned_potentials": {"cell_angstrom": [10.5, 10.5, 29.0], "elements": "O O O O O O Si O O O O O Si Si O O Si O O Si O O Si Si O O O Si O Si Si O O O O O Si O O O Si O O Si Si Si O Si Si Si Si Si O O Si Si O O O O O Si O O Si O O O O O O O Hf O Hf Hf O Hf Hf Hf O Hf O O O O O O O Hf Hf O Hf Hf O O O O Hf O O O Hf O O O O Hf O O O O O Hf O O O Hf Hf Hf O Hf O O O Hf Hf O O O O O O O O O O Hf Hf O O O Hf O O O Dy Dy O O O Dy Dy Ga O Ga O O Ga O O Ga O O", "tags": "11011101000011110100001111110101011001101010001011111001111110011000000121112121222212212121211121221121211211122111211112222122112212222121112211111111111111111111", "positions_angstrom": [[8.504, 4.119, 11.018], [2.642, 10.329, 12.665], [5.738, 10.232, 6.329], [6.54, 7.892, 13.744], [1.086, 3.932, 13.176], [4.178, 1.044, 10.91], [6.43, 6.566, 7.557], [1.939, 5.531, 11.332], [1.25, 0.537, 7.442], [0.655, 1.933, 5.322], [3.642, 8.702, 6.767], [6.142, 5.999, 9.079], [4.997, 4.266, 11.851], [5.143, 6.801, 10.09], [10.047, 1.354, 9.14], [5.429, 10.266, 12.78], [0.728, 7.141, 7.958], [2.267, 1.948, 9.425], [9.621, 7.134, 5.411], [8.644, 1.46, 8.296], [10.139, 5.967, 7.716], [3.02, 0.403, 5.649], [2.402, 4.79, 12.712], [8.073, 1.537, 13.198], [8.37, 8.583, 11.841], [7.568, 1.766, 11.691], [0.072, 10.091, 11.922], [10.222, 3.598, 13.937], [0.461, 9.756, 5.216], [7.003, 7.794, 12.183], [0.999, 1.764, 8.479], [4.725, 5.762, 11.251], [2.16, 6.698, 7.306], [0.928, 7.276, 9.536], [5.878, 3.505, 10.727], [4.944, 6.432, 6.843], [1.363, 0.512, 5.826], [7.678, 2.462, 9.135], [0.093, 9.627, 17.968], [7.773, 0.113, 8.07], [3.258, 0.663, 9.629], [8.379, 9.39, 5.9], [1.712, 0.731, 16.169], [7.14, 9.61, 6.957], [4.124, 10.233, 6.706], [3.674, 7.267, 7.478], [3.949, 1.626, 13.831], [10.28, 2.947, 6.306], [0.992, 6.776, 11.05], [9.42, 9.358, 12.838], [1.613, 9.631, 11.618], [7.398, 2.968, 10.625], [9.113, 4.81, 13.564], [0.056, 8.493, 7.363], [9.87, 8.713, 5.91], [4.108, 0.575, 12.487], [6.942, 1.814, 14.33], [1.582, 8.032, 11.877], [3.508, 3.714, 12.155], [10.017, 8.526, 14.053], [5.784, 4.137, 13.28], [9.252, 5.818, 6.359], [8.962, 2.128, 6.844], [5.945, 7.944, 10.949], [8.84, 5.34, 11.998], [9.746, 4.379, 5.715], [3.961, 7.389, 9.073], [6.796, 8.162, 7.62], [7.65, 5.815, 6.765], [4.055, 0.388, 8.2], [0.745, 3.134, 7.622], [2.227, 9.971, 10.131], [5.194, 6.684, 22.254], [9.157, 0.514, 16.198], [5.077, 0.572, 18.212], [8.693, 5.577, 18.535], [5.193, 2.8, 23.727], [6.85, 8.165, 19.774], [3.443, 4.096, 23.357], [1.77, 0.379, 18.456], [1.694, 2.801, 23.729], [6.945, 9.347, 23.354], [10.444, 0.317, 21.968], [6.943, 2.846, 21.772], [5.375, 9.484, 19.487], [5.196, 8.052, 23.725], [5.193, 10.493, 23.779], [2.981, 5.769, 13.838], [3.441, 2.846, 21.772], [1.688, 5.747, 18.213], [3.444, 9.347, 23.354], [6.966, 1.468, 18.157], [6.941, 4.096, 23.357], [10.498, 3.121, 19.659], [3.417, 9.723, 17.985], [1.719, 4.253, 19.855], [3.444, 0.318, 21.965], [0.027, 1.755, 18.069], [8.691, 6.683, 22.255], [10.447, 8.097, 21.768], [1.742, 9.438, 19.889], [8.775, 1.65, 20.007], [10.444, 9.344, 23.356], [3.394, 1.73, 18.239], [3.445, 5.569, 21.968], [10.192, 7.046, 18.178], [5.212, 1.698, 20.054], [1.693, 6.682, 22.252], [8.525, 9.366, 19.435], [5.216, 4.186, 19.508], [7.176, 4.309, 17.956], [8.694, 8.052, 23.726], [8.693, 10.493, 23.784], [6.98, 2.987, 19.588], [5.138, 7.052, 20.227], [3.267, 4.423, 17.835], [10.444, 2.844, 21.775], [8.754, 0.457, 18.178], [10.445, 8.363, 19.647], [3.425, 3.172, 19.628], [8.362, 6.743, 16.042], [5.195, 1.433, 22.254], [3.445, 8.096, 21.77], [1.693, 5.242, 23.78], [5.193, 5.242, 23.781], [5.186, 5.177, 17.663], [1.693, 1.433, 22.256], [8.695, 2.802, 23.729], [6.872, 9.47, 16.931], [8.703, 4.18, 19.986], [8.69, 5.242, 23.783], [6.942, 5.569, 21.967], [1.71, 6.948, 19.911], [6.947, 8.097, 21.769], [1.693, 8.051, 23.724], [6.946, 0.321, 21.966], [1.694, 10.492, 23.782], [3.538, 8.241, 19.52], [10.442, 4.096, 23.358], [10.432, 4.555, 18.119], [3.659, 6.89, 17.987], [8.668, 6.904, 20.17], [8.695, 1.434, 22.258], [10.441, 5.569, 21.969], [9.502, 2.271, 13.352], [5.471, 4.124, 15.898], [6.228, 10.042, 14.735], [6.861, 5.635, 14.542], [3.958, 9.276, 15.073], [10.449, 3.339, 15.495], [8.359, 10.461, 13.477], [3.389, 7.218, 15.421], [10.222, 8.091, 16.15], [6.916, 7.696, 16.682], [5.511, 6.666, 16.012], [5.332, 2.678, 14.782], [1.638, 1.683, 20.105], [9.999, 6.3, 11.498], [3.331, 0.462, 15.359], [7.463, 6.173, 12.242], [6.836, 6.788, 18.297], [0.075, 1.651, 16.129], [4.969, 1.11, 16.109], [1.485, 6.82, 16.373]]}, "structure_after_r2SCAN": {"cell_angstrom": [10.5, 10.5, 29.0], "elements": "O O O O O O Si O O O O O Si Si O O Si O O Si O O Si Si O O O Si O Si Si O O O O O Si O O O Si O O Si Si Si O Si Si Si Si Si O O Si Si O O O O O Si O O Si O O O O O O O Hf O Hf Hf O Hf Hf Hf O Hf O O O O O O O Hf Hf O Hf Hf O O O O Hf O O O Hf O O O O Hf O O O O O Hf O O O Hf Hf Hf O Hf O O O Hf Hf O O O O O O O O O O Hf Hf O O O Hf O O O Dy Dy O O O Dy Dy Ga O Ga O O Ga O O Ga O O", "tags": "11011101000011110100001111110101011001101010001011111001111110011000000121112121222212212121211121221121211211122111211112222122112212222121112211111111111111111111", "positions_angstrom": [[8.503, 4.14, 10.899], [2.681, 10.304, 12.592], [5.738, 10.232, 6.329], [6.618, 7.903, 13.652], [1.088, 3.893, 13.01], [4.209, 1.054, 10.848], [6.43, 6.566, 7.557], [1.961, 5.506, 11.202], [1.25, 0.537, 7.442], [0.655, 1.933, 5.322], [3.642, 8.702, 6.767], [6.142, 5.999, 9.079], [4.99, 4.243, 11.74], [5.14, 6.805, 10.076], [10.043, 1.359, 9.14], [5.476, 10.264, 12.675], [0.728, 7.141, 7.958], [2.256, 1.936, 9.434], [9.621, 7.134, 5.411], [8.644, 1.46, 8.296], [10.139, 5.967, 7.716], [3.02, 0.403, 5.649], [2.415, 4.743, 12.576], [8.088, 1.514, 13.052], [8.397, 8.56, 11.666], [7.526, 1.792, 11.577], [0.113, 10.054, 11.795], [10.239, 3.536, 13.777], [0.461, 9.756, 5.216], [7.038, 7.799, 12.087], [0.999, 1.764, 8.479], [4.727, 5.776, 11.241], [2.16, 6.698, 7.306], [0.909, 7.33, 9.525], [5.86, 3.539, 10.575], [4.944, 6.432, 6.843], [1.363, 0.512, 5.826], [7.663, 2.494, 9.047], [0.087, 9.51, 17.729], [7.773, 0.113, 8.07], [3.262, 0.66, 9.605], [8.379, 9.39, 5.9], [1.713, 0.605, 15.947], [7.14, 9.61, 6.957], [4.124, 10.233, 6.706], [3.674, 7.267, 7.478], [3.963, 1.621, 13.709], [10.28, 2.947, 6.306], [1.02, 6.767, 11.011], [9.432, 9.331, 12.675], [1.658, 9.59, 11.554], [7.378, 3.005, 10.527], [9.112, 4.746, 13.452], [0.056, 8.493, 7.363], [9.87, 8.713, 5.91], [4.145, 0.556, 12.404], [6.997, 1.793, 14.217], [1.65, 7.996, 11.852], [3.506, 3.668, 12.002], [10.015, 8.472, 13.87], [5.804, 4.066, 13.139], [9.252, 5.818, 6.359], [8.962, 2.128, 6.844], [5.936, 7.965, 10.9], [8.853, 5.33, 11.908], [9.746, 4.379, 5.715], [3.961, 7.389, 9.073], [6.796, 8.162, 7.62], [7.65, 5.815, 6.765], [4.055, 0.388, 8.2], [0.745, 3.134, 7.622], [2.276, 9.931, 10.077], [5.194, 6.579, 22.0], [9.137, 0.398, 15.961], [5.083, 0.464, 18.018], [8.698, 5.474, 18.303], [5.193, 2.695, 23.474], [6.852, 8.081, 19.534], [3.443, 3.991, 23.104], [1.766, 0.262, 18.227], [1.694, 2.695, 23.476], [6.945, 9.242, 23.101], [10.444, 0.212, 21.715], [6.943, 2.741, 21.519], [5.36, 9.382, 19.291], [5.196, 7.947, 23.471], [5.193, 10.387, 23.526], [2.995, 5.706, 13.708], [3.442, 2.74, 21.519], [1.678, 5.632, 17.976], [3.444, 9.241, 23.101], [6.961, 1.382, 17.925], [6.941, 3.991, 23.103], [10.491, 3.014, 19.411], [3.417, 9.606, 17.76], [1.707, 4.146, 19.612], [3.444, 0.213, 21.712], [0.014, 1.633, 17.83], [8.692, 6.577, 22.001], [10.447, 7.991, 21.515], [1.733, 9.329, 19.659], [8.775, 1.548, 19.756], [10.444, 9.239, 23.102], [3.388, 1.614, 17.998], [3.445, 5.464, 21.714], [10.203, 6.927, 17.953], [5.21, 1.593, 19.815], [1.693, 6.577, 21.999], [8.535, 9.273, 19.221], [5.209, 4.071, 19.278], [7.177, 4.216, 17.732], [8.694, 7.946, 23.472], [8.693, 10.388, 23.53], [6.982, 2.896, 19.345], [5.142, 6.936, 19.967], [3.266, 4.325, 17.614], [10.444, 2.739, 21.521], [8.725, 0.347, 17.944], [10.441, 8.254, 19.409], [3.41, 3.061, 19.38], [8.377, 6.67, 15.856], [5.195, 1.328, 22.001], [3.445, 7.99, 21.517], [1.693, 5.137, 23.526], [5.193, 5.137, 23.528], [5.178, 5.108, 17.479], [1.693, 1.327, 22.003], [8.695, 2.696, 23.476], [6.873, 9.392, 16.819], [8.705, 4.081, 19.753], [8.69, 5.137, 23.53], [6.942, 5.463, 21.714], [1.726, 6.838, 19.66], [6.947, 7.992, 21.516], [1.693, 7.945, 23.47], [6.946, 0.215, 21.713], [1.694, 10.386, 23.529], [3.538, 8.13, 19.286], [10.442, 3.991, 23.105], [10.429, 4.441, 17.874], [3.672, 6.794, 17.728], [8.67, 6.81, 19.923], [8.696, 1.328, 22.004], [10.441, 5.463, 21.716], [9.534, 2.221, 13.153], [5.473, 4.086, 15.718], [6.306, 10.029, 14.623], [6.874, 5.584, 14.392], [4.043, 9.231, 14.913], [10.481, 3.228, 15.319], [8.371, 10.436, 13.288], [3.425, 7.188, 15.264], [10.24, 7.997, 15.955], [6.927, 7.625, 16.486], [5.529, 6.614, 15.809], [5.363, 2.633, 14.629], [1.634, 1.58, 19.856], [10.036, 6.29, 11.473], [3.365, 0.396, 15.194], [7.48, 6.172, 12.142], [6.842, 6.691, 18.077], [0.073, 1.518, 15.905], [5.008, 1.04, 15.935], [1.5, 6.754, 16.164]]}, "notes_on_the_results": {"known_limit": "Where our DFT code holds a lanthanide's 4f shell in the core, it uses pslibrary's PAW files with an added f projector. That projector was set by agreement with VASP, so a repeat in VASP isn't wholly independent. "}, "run_times": ["melt and quench of 2 cells with the learned potential PET-MAD, 64 runs (164 atoms): 2,379 to 7,115 s each on 4 vCPUs (AMD EPYC, Intel Xeon).", "r²SCAN relaxation in our DFT code, 128 runs (164 atoms): 133 to 1,207 s each on 16 vCPUs (AMD EPYC, Intel Xeon).", "HSE06 single point in our DFT code, 4 runs (164 atoms): 446 to 975 s each on 16 vCPUs (AMD EPYC, Intel Xeon)."]}